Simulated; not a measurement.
{"formula": "Ni3Zn2Sn2", "space_group": "R3m", "property": "relaxed structure and formation energy", "method": {"name": "r²SCAN", "program": "dft", "known_error": "On alloys and other crystals with few anions or none in our tests, it missed measured formation enthalpies by 0.05 eV per atom and volumes by 1.5% on average. Its competing phases and elements may have used one too. Put on one zero, their energies agreed within 0.13 meV per atom in nine of ten, but about one magnetic run in fifty ended in another state."}, "notes": ["A learned potential took the relaxation's first steps, and DFT finished it. No distortion of lower symmetry was looked for, except any that an order of spins or orbitals brings, so the crystal may be unstable against one.", "The values with spin–orbit coupling rest on a further run, with no atom moved. All the others leave it out.", "The hull is built from a list of measured and predicted phases of these elements, in the same method. Most of those were relaxed by a learned potential and then loosely by DFT, which in a few left the potential's cell as it was.", "In our tests the cohesive energies of 22 transition metals missed by 0.4 eV per atom on average, and a compound carries its elements' errors in proportion.", "The states at the Fermi level are averaged over about 0.1 eV.", "A label such as Ni1 counts that element's sites, in the structure's order.", "The formation energy is relative to ferromagnetic fcc Ni, hcp Zn and grey Sn.", "Our list of phases has no other structure of this formula, so none was compared.", "r²SCAN puts grey tin, the reference for Sn, about 0.1 eV per atom too far below white tin, the metal (against the real difference in Mehl et al., arXiv:2010.07168). So a metal's formation energy can be about 0.1 eV too high for each Sn atom, as our fit to measured intermetallics also finds, with a wide scatter. That changes its energy above the hull only where elemental Sn is a competing phase."], "structure": {"cell": {"a": 4.207, "c": 20.33}, "sites": [["Ni", "3a", 0, 0, 0], ["Ni", "3a", 0, 0, 0.2538], ["Ni", "3a", 0, 0, 0.5063], ["Zn", "3a", 0, 0, 0.1246], ["Zn", "3a", 0, 0, 0.6314], ["Sn", "3a", 0, 0, 0.382], ["Sn", "3a", 0, 0, 0.8731]], "relaxed_in": "r²SCAN", "before_relaxation": {"source": "a calculated one from the Open Quantum Materials Database", "space_group": "R3m", "cell": {"a": 4.254, "c": 20.54}, "sites": [["Ni", "3a", 0, 0, 0], ["Ni", "3a", 0, 0, 0.253], ["Ni", "3a", 0, 0, 0.5063], ["Zn", "3a", 0, 0, 0.1241], ["Zn", "3a", 0, 0, 0.6318], ["Sn", "3a", 0, 0, 0.3817], ["Sn", "3a", 0, 0, 0.8728]]}}, "values": {"formation_energy_eV_per_atom": -0.188, "energy_above_hull_meV_per_atom": 30, "cohesive_energy_eV_per_atom": 3.53, "band_gap_eV": 0.0, "states_at_fermi_level_per_eV_per_atom": 0.47, "unenhanced_sommerfeld_coefficient_mJ_per_K2_per_mol_of_atoms": 1.1, "density_g_per_cm3": 8.7, "volume_Å3_per_atom": 14.84, "magnetic_order": "none", "formation_energy_with_spin_orbit_eV_per_atom": -0.186, "band_gap_with_spin_orbit_eV": 0.0, "states_at_fermi_level_with_spin_orbit_per_eV_per_atom": 0.47, "dimensions_of_bonding": 3, "is_polar": true, "nearest_neighbours_Å": {"Ni–Sn": 2.52, "Ni–Zn": 2.53}, "neighbours": {"Ni1": "4 Zn at 2.53 Å, 4 Sn (1 at 2.58 and 3 at 2.62 Å) and 3 Ni at 2.92 Å", "Ni2": "4 Zn (3 at 2.59 and 1 at 2.63 Å), 4 Sn at 2.61 Å and 6 Ni (3 at 2.92 and 3 at 2.93 Å)", "Ni3": "4 Sn (3 at 2.52 and 1 at 2.53 Å), 4 Zn (1 at 2.54 and 3 at 2.62 Å) and 3 Ni at 2.93 Å", "Zn1": "5 Ni (1 at 2.53, 3 at 2.62 and 1 at 2.63 Å) and 6 Sn (3 at 2.88 and 3 at 2.94 Å)", "Zn2": "7 Ni (3 at 2.53, 1 at 2.54 and 3 at 2.59 Å) and 3 Sn at 2.97 Å", "Sn1": "5 Ni (1 at 2.53, 1 at 2.61 and 3 at 2.62 Å) and 6 Zn (3 at 2.88 and 3 at 2.97 Å)", "Sn2": "7 Ni (3 at 2.52, 1 at 2.58 and 3 at 2.61 Å) and 3 Zn at 2.94 Å"}, "lowest_mixture_of_other_formulas": [{"formula": "Ni2Zn3Sn2", "space_group": "P6_3/mmc", "share_of_atoms": 0.412, "formation_energy_eV_per_atom": -0.192, "structure_is_by_analogy": true}, {"formula": "Ni6Sn5", "space_group": "C2/c", "share_of_atoms": 0.37, "formation_energy_eV_per_atom": -0.226, "structure_is_from": "our own calculations"}, {"formula": "NiZn", "space_group": "P4/mmm", "share_of_atoms": 0.218, "formation_energy_eV_per_atom": -0.254, "structure_is_from": "the Materials Project"}], "energy_above_that_mixture_meV_per_atom": 30}, "notes_on_the_results": {"notes": ["The relaxed crystal is itself among the listed phases, one from OQMD.", "No lower state came from starting with parallel or opposed spins."]}, "run_times": {"relaxation_and_ground_state": ["The learned potential PET-OMat, first guess at the structure, which DFT may not use (7 atoms): 10 s on 4 vCPUs (AMD EPYC).", "r²SCAN single point, 8 runs: from 10 s (7 atoms, 392 k-points, light settings) to 33 s (14 atoms, 169 k-points, spin-polarised, light settings) on 4 vCPUs (AMD EPYC), summing to 2.3 min.", "r²SCAN single point, 2 runs (14 atoms, 196 k-points, spin-polarised, light settings): 25 to 28 s each on 16 vCPUs (AMD EPYC).", "r²SCAN relaxation (7 atoms, 392 k-points, 5 steps): 21 s on 4 vCPUs (AMD EPYC).", "r²SCAN single point with band energies (7 atoms, 500 k-points, bands at 213 k-points): 32 s on 4 vCPUs (AMD EPYC).", "r²SCAN single point with density of states (7 atoms, 196 k-points, 1,568-point k-mesh for the density of states): 21 s on 4 vCPUs (AMD EPYC).", "r²SCAN+SOC single point with density of states (7 atoms, 196 k-points, 1,568-point k-mesh for the density of states): 28 s on 16 vCPUs (AMD EPYC).", "Together these used 37 vCPU-minutes."]}}